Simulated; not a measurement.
{"step": "(CH3)3CNH2* + O* → CH3C(CH2)(CH3)NH2* + OH*", "face": "W(110)", "about": "Part of a network of reactions for the thermal atomic layer deposition of W on itself. The slab was cut from the crystal at rev-vdW-DF2's lattice (a = 3.172 Å), and is 6.7 Å thick, with its lowest 50% of atoms held. In rev-vdW-DF2's tests of this slab with Cl, CO and an adatom, a finer k-mesh than the energies' moved an energy of adsorption by up to 0.04 eV (2.1%), a wider cell (where the site was the same) by 0.010 eV (0.5%), and more held layers by 0.02 eV (0.8%), where the percentages are of those energies' mean size.", "method": "Plane-wave PAW DFT in our DFT code. rev-vdW-DF2 made the structures and vibrations, from starts that learned potentials proposed, and r²SCAN+rVV10, optB88-vdW and RPBE are single points on those structures. optB88-vdW is close kin to rev-vdW-DF2, so their agreement shows little, and RPBE has no dispersion, so it binds large fragments too weakly. A star marks what is adsorbed. Each fragment is alone in its cell on a clean face, where a film that grows is crowded and rough. Energies are electronic, with no zero-point energy unless they say so. The slab is W64, with its lowest 32 atoms held, in a cell of 1.14 nm² by 25 Å, with a dipole correction. Its k-mesh is 3×3 for structures and 3×3 for energies, which are extrapolated from a Gaussian smearing of 0.2 eV. Each energy had a search for lower electronic states. rev-vdW-DF2's also tested for a magnet, and the other methods have spin only where it found one. Wavenumbers are with the slab held still, so by the reduced mass the stretch of a bond to one of its atoms is too low, by up to about half where that atom is much the lighter. Reactants and products are each at their lowest found, and apart, from runs that aren't among those timed here. Atoms count as bonded within 1.22 times the sum of their covalent radii plus 0.1 Å, and hollows of different stacking aren't told apart.", "search": "The learned potential PET-MAD began 18 scans and 40 guesses with the bonds half made, and refined the lowest, which it also tried at 24 other places. Another learned potential climbed from 32 copies of the lowest tops. DFT tried 4 of the lowest paths, and a lower one may exist. Moves between sites and conformers are taken to be faster than the step. One calculator jumped between all these structures, which is the likely cause of any warning on its trajectory's energy.", "known_errors": ["Against 15 barriers of small molecules on Ru, Rh, Ir and NiAl, derived from measurements (three are those of functionals that match molecular beams, one of them RPBE), the mean absolute error was 0.41 eV (46% of the mean size) in rev-vdW-DF2, 0.50 (55%) in r²SCAN+rVV10, 0.35 (39%) in optB88-vdW and 0.16 (18%) in RPBE. On average rev-vdW-DF2 put the 7 from the gas 0.56 eV (77%) too low, the 5 splittings on the surface 0.29 eV (31%) too low and the 3 recombinations 0.28 eV (22%) too high. In rev-vdW-DF2, 29 differences between them of over 0.2 eV (0.87 on average) were 58% off, and 86% had the right sign. So rev-vdW-DF2 missed our pass mark (0.2 eV and 25%, with differences under 50% off and 85% right in sign). RPBE met it. Trends between faces are barely tested. No measured case had a halogen, a precursor or a large ligand, or was on Mo or a silicide.", "A random 162 steps were searched again on PET-MAD alone, about three times as hard and from another seed. In rev-vdW-DF2 its top was over 0.1 eV lower (about 14% of a typical barrier) in 24, and that much higher in 11. Only 10 of the lower ones were converged saddles that lead to the products, and those were at most 0.5 eV lower.", "As a test of the program alone, VASP made r²SCAN+rVV10 single points on the same structures for 1099 steps of smaller fragments without spin. Its barriers differed from our DFT code's by a mean 0.004 eV (0.6% of their mean size), and by at most 0.03."], "outcome": "The top is a saddle that was converged on DFT's forces, with a negative curvature along its mode. DFT relaxations from its two sides gave the structures before and after it. Those could stop at 0.05 eV/Å, so either may be a shelf and no true minimum.", "top_above_the_reactants_eV": {"rev-vdW-DF2": 1.44, "r²SCAN+rVV10": 1.48, "optB88-vdW": 1.53, "RPBE": 1.7, "range": "0.26 eV, 17% of their mean size (0.09 eV without RPBE)"}, "reaction_energy_eV": {"rev-vdW-DF2": 0.62, "r²SCAN+rVV10": 0.57, "optB88-vdW": 0.72, "RPBE": 0.91, "range": "0.34 eV, 48% of their mean size (0.15 eV without RPBE)", "signs": "agree"}, "rates": {"about": "By transition-state theory, at kT/h over the highest in free energy of the top and the two sides, with no tunnelling, diffusion or count of equivalent paths. Where two fragments meet, a constant is per site, and is to be multiplied by both coverages. The adsorbate's atoms vibrate harmonically on a rigid slab, with imaginary modes and those under 50 cm⁻¹ raised to that, which understates the entropy of what is loosely bound.", "°C": [200, 300, 400], "forward": {"rev-vdW-DF2_zero_point_change_to_the_top_eV": -0.14, "rev-vdW-DF2_prefactor_over_the_top_at_300_°C_per_s": "8.0e+11", "log10_rate_constant_per_s": {"rev-vdW-DF2": [-2.0, 0.5, 2.2], "r²SCAN+rVV10": [-2.3, 0.2, 1.9], "optB88-vdW": [-2.9, -0.3, 1.5], "RPBE": [-4.7, -1.8, 0.3], "range": [2.7, 2.3, 1.9], "range_without_RPBE": [0.9, 0.8, 0.7]}}, "backward": {"rev-vdW-DF2_zero_point_change_to_the_top_eV": -0.11, "rev-vdW-DF2_prefactor_over_the_top_at_300_°C_per_s": "7.1e+12", "log10_rate_constant_per_s": {"rev-vdW-DF2": [5.2, 6.6, 7.5], "r²SCAN+rVV10": [4.4, 5.9, 6.9], "optB88-vdW": [5.4, 6.7, 7.6], "RPBE": [5.6, 6.9, 7.8], "range": [1.2, 1.0, 0.9], "range_without_RPBE": [1.0, 0.8, 0.7]}}}, "in_rev-vdW-DF2": {"apart": {"(CH3)3CNH2*": "N to 1 W", "O*": "O to 3 W", "CH3C(CH2)(CH3)NH2*": "C to 2 W; H to 1 W; N to 1 W", "OH*": "O to 3 W"}, "along_the_path": {"before": {"eV_against_the_top_on_the_structures_mesh": -1.44, "parting_C1–H2_Å": 1.1, "forming_H2–O17_Å": 2.77, "bonded": "N to 1 W; O to 3 W"}, "top": {"eV_against_the_top_on_the_structures_mesh": 0.0, "parting_C1–H2_Å": 1.5, "forming_H2–O17_Å": 1.16, "bonded": "C to 1 W; H to 1 W; N to 1 W; O to 3 W"}, "after": {"eV_against_the_top_on_the_structures_mesh": -0.28, "parting_C1–H2_Å": 2.29, "forming_H2–O17_Å": 0.98, "bonded": "C to 1 W; N to 1 W; O to 2 W"}}, "at_the_top": {"bonds_to_the_slab_Å": {"C1–W(s)": [2.44], "H2–W(s)": [2.09], "N14–W(s)": [2.28], "O17–W(s)": [2.07, 2.08, 2.44]}, "own_bonds_Å": {"C1–C5": 1.53, "C5–C6": 1.52, "C5–C10": 1.54, "C5–N14": 1.51, "H2–O17": 1.16}, "bader_charge_e": -1.05, "bader_charges_e": {"C1": -0.39, "C5": 0.32, "C6": 0.02, "C10": 0.01, "N14": -1.03, "O17": -1.16}, "work_function_eV": {"clean": 5.02, "with_it": 3.88}, "d_band_centre_of_the_bonded_atoms_when_clean_eV": 0.0, "largest_move_of_a_slab_atom_Å": 0.14, "wavenumbers_cm-1": "1019i 60 87 115 151 171 214 225 283 322 341 357 373 408 477 530 558 580 697 745 860 895 933 957 976 1019 1067 1082 1136 1210 1212 1292 1325 1338 1364 1380 1418 1441 1448 1556 1565 2835 2859 2914 2932 2961 2996 3013 3018 3286 3354", "structure_Å": "C1 0.00 0.00 2.54; H2 0.45 1.30 1.94; H3 -0.97 -0.51 2.43; H4 -0.24 0.80 3.28; C5 1.00 -0.95 3.22; C6 2.38 -0.32 3.36; H7 3.10 -1.00 3.84; H8 2.32 0.60 3.96; H9 2.81 -0.04 2.38; C10 0.49 -1.36 4.61; H11 1.17 -2.08 5.08; H12 0.41 -0.48 5.27; H13 -0.51 -1.82 4.54; N14 1.10 -2.20 2.38; H15 1.92 -2.75 2.69; H16 0.29 -2.80 2.59; O17 0.60 2.32 1.40; W(s) 0.19 0.28 0.12; W(s) 1.12 -2.24 0.11; W(s) -0.78 2.98 0.02; W(s) 2.06 2.92 0.05"}}, "run_times": ["a search for a fragment's poses with the learned potential PET-MAD (80 atoms): 362 s on 16 vCPUs (AMD EPYC).", "a search for a step's saddles with the learned potential PET-MAD (81 atoms): 506 s on 16 vCPUs (AMD EPYC).", "rev-vdW-DF2 search for a saddle and its ends in our DFT code, with the learned potential PET-MAD choosing the steps, 2 runs (81 atoms): 1,480 to 1,618 s each on 16 vCPUs (AMD EPYC, Intel Xeon).", "rev-vdW-DF2 relaxation of a slab in our DFT code (64 atoms): 78 s on 16 vCPUs (Intel Xeon).", "rev-vdW-DF2 single point on a slab in our DFT code, with a search for lower electronic states, 3 runs (64 to 81 atoms): 122 to 342 s each on 16 vCPUs (AMD EPYC, Intel Xeon).", "r²SCAN+rVV10 single point on a slab in our DFT code, with a search for lower electronic states, 2 runs (64 to 81 atoms): 151 to 752 s each on 16 vCPUs (AMD EPYC, Intel Xeon).", "optB88-vdW single point on a slab in our DFT code, with a search for lower electronic states, 2 runs (64 to 81 atoms): 45 to 198 s each on 16 vCPUs (AMD EPYC, Intel Xeon).", "RPBE single point on a slab in our DFT code, with a search for lower electronic states, 2 runs (64 to 81 atoms): 29 to 77 s each on 16 vCPUs (AMD EPYC, Intel Xeon).", "searches for saddles and their ends with a learned potential, and not DFT (81 atoms): 16 s on one shared H100.", "rev-vdW-DF2 force constants of an adsorbate by finite differences in our DFT code, 3 runs (81 atoms): 842 to 3,206 s each on 16 vCPUs (AMD EPYC, Intel Xeon)."]}